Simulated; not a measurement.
{"formula": "V2Pd9Ag", "space_group": "P4/mmm", "property": "orbital make-up of the electronic states", "method": {"name": "r²SCAN, with Löwdin's projections of the states", "program": "our DFT code", "known_error": "In our tests on 61 crystals, our DFT code and VASP agreed within 0.05 eV on a centre and 1 point on a share nine times in ten, but another choice of orbitals often changes a share by 10 to 60% of itself, and typically moves a centre by 0.1 eV, or by 0.3 for an early metal's d and 0.7 for a metal's p."}, "notes": ["Our DFT code projects the states on free atoms' orbitals, made orthogonal by Löwdin's method, and our own script averages over energy, so counts and shares are approximate.", "A shell's centre is the mean energy of the middle 80% of its filled states, over all its element's atoms, and its marks are the means around their 10% and 90% points. Its count includes its share of the bonds, so a formally empty shell has one too.", "Energies are from the Fermi level, and states are counted down to −12 eV, or −17 for V 3d. A shell may have gaps between its marks, so its centre is a mean and needn't be a level. Weight in a distant band can pull a mark far out, and the centre too.", "Densities of states are of both spins, and are converged to about 5%, except beside narrow peaks and in dips. Those at the Fermi level are averaged over about 0.1 eV, so beside a steep edge they take in its tail.", "The rest of the states lies in shells that aren't named, such as most elements' outer s, or in no orbital, as between the atoms. Most metals' empty p shells aren't projected on, so their neighbours' counts and shares take in part of that weight.", "The remaining notes are on the crystal's structure and ground state.", "r²SCAN can give a metal moments that are too large, or that the real one lacks, and can choose the wrong order."], "values": {"filled_shells": {"V 3d": {"electrons_per_atom": 3.6, "centre_eV": -2.03, "lower_mark_eV": -4.7, "upper_mark_eV": -0.2}, "Pd 4d": {"electrons_per_atom": 9.3, "centre_eV": -2.86, "lower_mark_eV": -4.9, "upper_mark_eV": -0.8}, "Ag 4d": {"electrons_per_atom": 9.8, "centre_eV": -4.28, "lower_mark_eV": -5.3, "upper_mark_eV": -2.0}}, "states_at_the_fermi_level_per_eV_per_atom": 0.95, "mean_states_per_eV_per_atom_in_ranges_from_the_fermi_level": {"−1.5 to 0 eV": 1.26, "−0.3 to 0 eV": 1.17, "0 to 0.3 eV": 0.72, "0 to 1.5 eV": 0.63}, "shares_at_the_fermi_level_percent": {"Pd 4d": 57, "V 3d": 33, "Ag 4d": 1, "the rest": 9}, "states_at_the_fermi_level_per_eV_per_atom_of_its_element": {"V 3d": 1.88, "Pd 4d": 0.72, "Ag 4d": 0.13}}, "structure": {"cell": {"a": 3.889, "c": 11.763}, "sites": [["V", "2g", 0, 0, 0.3295], ["Pd", "1c", 0.5, 0.5, 0], ["Pd", "2e", 0, 0.5, 0.5], ["Pd", "2h", 0.5, 0.5, 0.3388], ["Pd", "4i", 0, 0.5, 0.1769], ["Ag", "1a", 0, 0, 0]], "relaxed_in": "r²SCAN", "starting_structure": "a calculated one from the Alexandria database"}, "ground_state": {"method": "r²SCAN", "program": "our DFT code", "energy_above_hull_meV_per_atom": 5, "magnetic_order": "antiferromagnetic"}, "notes_on_the_results": {"notes": ["Within 1.5 eV of the Fermi level the density of states, per eV and atom and averaged over about 0.1 eV, is highest (1.75) at the lower end of that range. Within 1.5 eV of the Fermi level it is lowest (0.48) at +0.75 eV."]}, "run_times": {"this_property": ["Our DFT code, r²SCAN single point with density of states (24 atoms, 147 k-points, 864-point k-mesh for the density of states, spin-polarised): 2.6 min on 16 vCPUs (AMD EPYC)."]}}